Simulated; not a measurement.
{"formula": "Ba3Ta2Se9", "space_group": "P2_1/c", "property": "relaxed structure and ground state", "method": {"name": "r²SCANh", "program": "dft", "in_general": "The crystal is relaxed with density functional theory in a plane-wave PAW code, using r²SCANh, a hybrid of r²SCAN with a tenth of exact exchange, with spin. DFT starts from a learned potential's guess (PET-MAD or PET-OMat) where that lies near the starting structure, and from the starting structure too where the guess goes far. A few collinear magnetic orders are tried wherever a moment survives, and the relaxation keeps the starting symmetry unless such an order lowers it. All this is at 0 K, for perfectly ordered crystals, without zero-point energy, spin–orbit coupling, a Hubbard U or long-range dispersion forces. Here r²SCAN relaxes each crystal first and searches its magnetic orders. r²SCANh then relaxes it again on a coarser k-mesh, and its energy is corrected to the usual mesh by the change that r²SCAN shows between the two. That leaves an error of about 2 meV per atom in an insulator, and up to 20 in a metal. Where both functionals give a crystal no moments and a gap of over 0.15 eV, and r²SCAN shows that the coarser mesh displaces its structure, that is corrected in the same way."}, "values": {"volume_Å3_per_atom": 29.26, "density_g_per_cm3": 6.02, "formation_energy_eV_per_atom": -1.55, "band_gap_eV": 2.07, "least_direct_gap_eV": 2.07, "magnetic_order": "none"}, "structure": {"cell": {"a": 7.421, "b": 12.536, "c": 17.754, "beta": 97.24}, "sites": [["Ba", "4e", 0.2351, 0.09, 0.0844], ["Ba", "4e", 0.2455, 0.0558, 0.4179], ["Ba", "4e", 0.2508, 0.7493, 0.7453], ["Ta", "4e", 0.2161, 0.0617, 0.8503], ["Ta", "4e", 0.2722, 0.0697, 0.6539], ["Se", "4e", -0.0031, 0.0241, 0.2494], ["Se", "4e", 0.0097, 0.6471, 0.582], ["Se", "4e", 0.0053, 0.1908, 0.6186], ["Se", "4e", 0.1955, 0.5828, 0.0735], ["Se", "4e", 0.2417, 0.2303, 0.7565], ["Se", "4e", 0.322, 0.5753, 0.438], ["Se", "4e", 0.4507, 0.2148, 0.8774], ["Se", "4e", 0.4921, 0.5088, 0.258], ["Se", "4e", 0.483, 0.1613, 0.5825]], "relaxed_in": "r²SCANh", "starting_structure": "a measured one from the Crystallography Open Database", "before_relaxation": {"space_group": "P2_1/c", "cell": {"a": 7.358, "b": 12.374, "c": 17.593, "beta": 97.36}, "sites": [["Ba", "4e", 0.2377, 0.0887, 0.084], ["Ba", "4e", 0.2449, 0.0703, 0.4203], ["Ba", "4e", 0.246, 0.7416, 0.7472], ["Ta", "4e", 0.2196, 0.0565, 0.8505], ["Ta", "4e", 0.2747, 0.0656, 0.6539], ["Se", "4e", 0.0017, 0.025, 0.2511], ["Se", "4e", 0.0022, 0.6521, 0.582], ["Se", "4e", 0.0106, 0.1902, 0.6153], ["Se", "4e", 0.2022, 0.5868, 0.0711], ["Se", "4e", 0.256, 0.2295, 0.7588], ["Se", "4e", 0.3127, 0.5838, 0.4398], ["Se", "4e", 0.4675, 0.2045, 0.8821], ["Se", "4e", 0.4916, 0.5177, 0.2596], ["Se", "4e", 0.4952, 0.1578, 0.585]]}}, "measured": ["Measured at an unlisted temperature: a = 7.358 Å, b = 12.374 Å, c = 17.593 Å and β = 97.36° (Chung and Lee, Inorganic Chemistry, 2013; COD 4337480). The relaxed volume is 3.1% larger. In the measured cell, the relaxed fractional coordinates put every atom within 0.19 Å of its measured place. One Se atom's nearest Se in the measured crystal lies at 2.95 Å, and in the relaxed one those two lie 2.87 Å apart. Either the calculation or the measurement may be at fault, since published coordinates are often much less sure than the cell."], "notes_on_the_results": {"notes": ["Relaxed Ba₃Ta₂Se₉: space group P2_1/c, 56 atoms in the primitive cell, 29.26 Å³ per atom, 6.02 g/cm³", "Neighbours: Ba1 has 10 Se at 3.33 to 4.11 Å [2 more Se at 4.47 to 4.48 Å]. Ba2 has 11 Se at 3.31 to 4.18 Å and 3 Ta (1 at 4.17, 1 at 4.20 and 1 at 4.25 Å) [1 more Se at 4.51 Å]. Ba3 has 12 Se at 3.33 to 4.04 Å [distorted BaSe₁₂ anticuboctahedron]. Ta1 and Ta2 have 6 Se at 2.38 to 3.03 Å [TaSe₆ octahedron, uneven bonds, angles 56 to 106°]. Se1 and Se8 have 2 Ta (1 at 2.47 to 2.51 and 1 at 2.92 to 3.03 Å) (80 to 82° apart) and 4 Ba at 3.34 to 3.93 Å. Se2 and Se4 have 1 Ta at 2.41 to 2.43 Å and 4 Ba (3 at 3.31 to 3.69 and 1 at 4.15 to 4.18 Å). Se3 has 1 Ta at 2.51 Å, 1 Se at 2.87 Å (Ta–Se–Se 61°) and 3 Ba (1 at 3.33, 1 at 3.34 and 1 at 3.62 Å). Se5 has 2 Se at 2.49 and 2.87 Å, 2 Ta at 2.71 and 2.74 Å and 4 Ba at 3.66 to 3.92 Å. Se6 has 1 Ta at 2.38 Å and 4 Ba (2 at 3.37 to 3.45 and 2 at 4.04 to 4.11 Å). Se7 has 1 Se at 2.49 Å, 1 Ta at 2.60 Å (Se–Se–Ta 64°) and 2 Ba at 3.33 and 3.37 Å. Se9 has 1 Ta at 2.42 Å and 4 Ba at 3.39 to 3.62 Å. The shortest Ta–Ta distance is 3.56 Å.", "DFT ends in this structure both from the starting structure and from a learned potential's guess. Those two relaxations were in r²SCAN, from whose result r²SCANh went on.", "Formation energy: −1.550 eV per atom, from bcc Ba (space group Im-3m), bcc Ta (space group Im-3m) and trigonal Se (space group P3_121).", "Magnetism: no moments.", "r²SCAN had relaxed the crystal to 29.36 Å³ per atom.", "Band gap (r²SCANh): 2.07 eV, direct, at Γ. On this structure r²SCAN's gap is 1.57 eV, and direct."]}, "run_times": {"this_calculation": ["The learned potential PET-MAD, first guess at the structure, which DFT may not use (56 atoms): 14 s on 4 vCPUs (AMD EPYC).", "r²SCAN single point, 4 runs (56 atoms): from 21 s (2 k-points) to 5.2 min (30 k-points) on 4 vCPUs, summing to 7.9 min.", "r²SCAN single point, 3 runs (56 atoms): from 29 s (6 k-points, spin-polarised) to 38 s (30 k-points) on 16 vCPUs (AMD EPYC), summing to 1.7 min.", "r²SCAN relaxation, 3 runs (56 atoms): from 35 s (2 k-points, 9 steps) to 1.9 min (30 k-points, 9 steps) on 16 vCPUs, summing to 3.6 min.", "r²SCAN relaxation (56 atoms, 4 k-points, 8 steps): 92 s on 4 vCPUs (AMD EPYC 9R45).", "r²SCANh relaxation (56 atoms, 2 k-points, 9 steps): 1.7 min on 32 vCPUs (AMD EPYC).", "r²SCANh single point (56 atoms, 2 k-points): 44 s on 32 vCPUs (AMD EPYC).", "r²SCAN single point with band energies, 2 runs (56 atoms, 6 k-points): 76 s (bands at 17 k-points) and 98 s (bands at 32 k-points) on 16 vCPUs.", "r²SCANh single point with band energies (56 atoms, 4 k-points, bands at 2 k-points): 2.6 min on 32 vCPUs (Intel Xeon).", "Together these used 5.5 vCPU-hours."]}}